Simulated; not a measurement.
{"material": "amorphous SiO₂/largely crystalline HfO₂ with an oxide layer of 75% Mo and 25% Pb", "family": "dipole layers between amorphous silica and largely crystalline hafnia", "design": {"dopant": "Mo", "codopant": "Pb", "share": 25}, "added_cations_1e14_per_cm2": {"Mo": 5.44, "Pb": 1.81}, "method": "Learned potentials made this structure. NEP89 quenched the two films, and PET-MAD relaxed them, and then, with every mass set to 25 u, melted the middle of the stack at 5000 K, held it at 3200 K for 4.5 ps, cooled it to 1400 K in 9 ps and then to 100 K, and relaxed it. r²SCAN at 500 eV (PAW, Γ point, dipole correction) then relaxed it for up to 12 steps, towards 0.12 eV/Å. Atoms tagged 0 stayed where the potentials put them, and those tagged 2 moved as one body. The undoped stacks' and crystalline oxides' values were calculated beforehand in the DFT code, with the same PAW files. A threshold shift is the vacuum step of a blank, which is the same stack with a layer of HfO₂, less this stack's.", "check_against_measurements": "This method missed its check: for six elements, differences between mean shifts were 0.32 V off, where 0.25 was allowed and predicting no change gives 0.44. That supports a large change's direction, and not its size. The other quantities are unchecked. No measured shift was compared for Mo. No measured shift was compared for Pb.", "limits": "There is no silicon channel, gate metal or fixed charge, and the layer was put at the interface by hand. The potentials have no explicit long-range electrostatics. PET-MAD's energies favour large dipoles more than r²SCAN's do, so it probably exaggerates differences between layers. The slab's free faces can set its gap. The melt's height is fixed by an assumed volume for each oxide, which the added thickness mostly repeats.", "note": "This is one small glass. Its step scatters from glass to glass by 0.6 to 1.2 V, depending on the layer, so only the mean of many is a prediction. A state's shares are as the DFT code divides it among the atoms, and another division would give other shares.", "zero_of_the_shifts": "The blank only adds HfO₂ to HfO₂, which should shift nothing, yet its vacuum step lies 0.26 ± 0.05 V from that of the stack with no layer, for an unknown cause. So the zero of these shifts is unsure by about that much, and those from the blank were mostly more negative than the measured ones.", "threshold_shift_of_all_cells_V": {"mean": -0.467, "standard_error": 0.072, "cells": 124, "mean_from_the_stack_with_no_layer": -0.209}, "r2SCAN": {"vacuum_step_hafnia_less_silica_eV": -1.368, "slab_gap_eV": 2.558, "highest_filled_state_shares": {"O": 0.88, "Si": 0.04, "Hf": 0.0, "Mo": 0.0, "Pb": 0.07}, "lowest_empty_state_shares": {"O": 0.36, "Si": 0.0, "Hf": 0.04, "Mo": 0.59, "Pb": 0.0}, "threshold_shift_V": -0.276, "largest_force_left_eV_per_angstrom": 0.106, "dopants": {"Mo": {"effective_coordination_number": 4.03, "oxygen_bond_angstrom": 1.788, "share_of_its_oxygens_on_Si": 0.15, "share_of_its_oxygens_on_Hf": 0.46}, "Pb": {"effective_coordination_number": 2.8, "oxygen_bond_angstrom": 2.281, "share_of_its_oxygens_on_Si": 0.4, "share_of_its_oxygens_on_Hf": 0.0}}, "Si_O_Si_bridges": 45, "oxygens_on_one_Si": 6, "O_O_bonds": 0}, "structure_from_the_learned_potentials": {"cell_angstrom": [10.5, 10.5, 31.0], "elements": "O O O O O O Si Si Si O O O Si O Si Si Si Si O O O O O Si O O O Si O O Si O O O Si O O O Si O O Si O O O O O Si Si O Si O O O O O Si O O Si O Si O Si Si Si O O Si O O O O Hf Hf O Hf Hf O O Hf O O O Hf O O O O O O O Hf O Hf O O O O O Hf Hf O O O Hf Hf Hf O Hf O Hf O O O Hf O Hf O O O O O Hf O O O O O Hf O O Hf O Hf O O O Hf O O Hf Hf O O O Mo Mo Mo Mo O O O Pb O O O O O Pb O Mo O Mo O O O O O O O O", "tags": "1100110000001101000110000111010110110110110000010000101110000101010101111222211212222121212221212122212221121111211212122121111222121111111122121111111111111111111111111111", "positions_angstrom": [[9.592, 5.359, 12.646], [3.6, 5.887, 11.175], [2.245, 6.961, 6.228], [9.739, 0.756, 5.441], [0.296, 1.328, 11.108], [6.711, 10.182, 10.649], [4.377, 3.445, 7.009], [8.325, 4.834, 6.79], [2.793, 5.748, 7.156], [3.972, 4.904, 6.377], [1.731, 2.239, 9.08], [9.006, 8.667, 5.769], [5.492, 0.595, 14.144], [4.287, 0.558, 10.434], [6.05, 4.673, 9.017], [7.58, 0.317, 11.867], [5.438, 9.182, 6.846], [8.047, 7.608, 6.566], [8.058, 1.578, 7.212], [2.691, 2.322, 11.538], [4.415, 8.178, 10.547], [2.16, 9.079, 7.979], [0.265, 2.458, 7.018], [9.608, 6.411, 8.801], [4.755, 3.789, 8.57], [6.98, 3.682, 9.883], [2.664, 7.714, 13.003], [0.069, 10.275, 11.429], [3.973, 8.956, 6.17], [7.304, 4.552, 12.172], [6.451, 1.424, 7.09], [7.752, 1.93, 11.746], [7.231, 4.028, 20.067], [10.213, 9.863, 7.648], [8.274, 5.842, 11.74], [0.576, 3.84, 10.911], [1.187, 9.284, 5.571], [5.666, 6.064, 9.676], [4.13, 1.618, 11.656], [9.506, 5.06, 7.902], [9.047, 5.958, 10.279], [0.495, 5.116, 11.888], [5.422, 9.258, 8.489], [1.712, 4.614, 7.628], [3.032, 2.526, 6.896], [6.487, 8.022, 6.439], [5.645, 2.652, 6.378], [4.189, 6.752, 9.871], [9.346, 2.083, 6.352], [3.34, 6.514, 8.469], [2.411, 8.58, 6.443], [6.914, 4.845, 7.636], [2.255, 5.177, 18.092], [8.411, 7.38, 8.175], [0.488, 9.43, 10.126], [9.019, 10.107, 11.87], [1.352, 2.44, 10.64], [0.404, 7.352, 8.572], [8.251, 6.157, 5.853], [1.647, 2.975, 7.65], [6.047, 0.08, 6.286], [2.399, 6.378, 12.132], [5.942, 1.275, 8.623], [6.813, 3.212, 11.405], [10.173, 9.781, 6.027], [5.534, 10.492, 9.546], [8.738, 3.546, 5.868], [6.756, 10.492, 13.253], [0.667, 8.96, 8.592], [5.281, 2.772, 11.689], [0.999, 9.869, 12.7], [7.081, 4.067, 16.504], [4.522, 7.881, 17.237], [2.1, 4.356, 24.026], [9.097, 4.35, 24.032], [0.348, 0.214, 23.735], [0.354, 6.939, 25.128], [7.342, 7.957, 21.447], [0.371, 1.085, 19.946], [7.351, 5.465, 23.748], [7.329, 2.525, 21.376], [7.351, 0.216, 23.742], [5.603, 5.796, 25.559], [0.333, 2.936, 23.544], [3.85, 1.686, 25.128], [5.28, 10.413, 18.003], [2.098, 0.546, 25.545], [7.374, 9.186, 19.857], [5.597, 2.984, 25.512], [2.077, 9.287, 21.88], [2.108, 8.239, 25.491], [3.867, 8.188, 23.539], [0.345, 1.688, 25.127], [0.369, 9.077, 19.917], [3.858, 6.941, 25.127], [2.123, 6.816, 21.677], [9.104, 8.236, 25.505], [4.272, 0.818, 13.077], [2.104, 5.799, 25.551], [2.092, 2.986, 25.494], [5.604, 9.601, 24.023], [0.328, 7.818, 21.454], [9.1, 0.541, 25.552], [3.853, 0.216, 23.733], [5.608, 8.238, 25.502], [5.553, 5.309, 20.37], [9.14, 0.01, 20.134], [5.603, 4.35, 24.035], [2.139, 1.423, 21.734], [5.761, 10.432, 20.005], [2.14, 4.076, 21.912], [2.162, 5.344, 20.242], [5.595, 0.541, 25.55], [9.287, 4.826, 18.624], [9.272, 4.083, 21.585], [7.348, 1.687, 25.134], [2.637, 9.796, 17.927], [9.099, 9.6, 24.025], [2.737, 9.18, 15.332], [9.106, 5.794, 25.556], [3.858, 2.937, 23.546], [0.328, 7.698, 14.574], [3.855, 5.463, 23.743], [2.061, 10.392, 20.129], [9.009, 6.784, 21.64], [9.117, 1.545, 21.628], [1.34, 1.579, 17.438], [9.091, 2.984, 25.51], [7.346, 2.934, 23.549], [2.102, 9.605, 24.019], [3.91, 6.491, 19.953], [0.35, 5.462, 23.742], [3.875, 7.939, 21.461], [5.642, 6.773, 21.749], [0.468, 2.551, 21.366], [3.913, 3.981, 19.858], [5.494, 4.039, 21.93], [5.709, 9.328, 21.874], [3.773, 2.61, 21.406], [3.925, 9.4, 20.108], [0.348, 8.187, 23.542], [7.356, 6.941, 25.134], [2.661, 2.938, 18.265], [7.357, 8.185, 23.544], [9.082, 9.318, 21.86], [9.472, 2.095, 15.958], [1.754, 5.193, 16.318], [8.862, 5.333, 20.167], [1.525, 8.781, 14.135], [4.105, 9.487, 16.976], [5.958, 2.046, 14.748], [7.525, 7.166, 12.132], [0.002, 5.282, 16.041], [8.915, 4.118, 14.984], [5.083, 10.112, 15.32], [7.325, 6.431, 19.854], [4.888, 4.706, 14.99], [1.749, 5.1, 12.976], [9.42, 0.026, 17.93], [5.515, 8.0, 12.514], [7.435, 1.193, 19.819], [5.554, 3.462, 15.916], [2.294, 3.53, 16.055], [10.41, 0.806, 16.688], [3.344, 1.503, 19.532], [1.247, 3.486, 19.677], [1.049, 6.5, 11.188], [2.607, 6.372, 15.444], [0.248, 6.108, 20.16], [4.543, 3.023, 17.325], [5.49, 1.506, 21.367], [0.374, 10.219, 15.384]]}, "structure_after_r2SCAN": {"cell_angstrom": [10.5, 10.5, 31.0], "elements": "O O O O O O Si Si Si O O O Si O Si Si Si Si O O O O O Si O O O Si O O Si O O O Si O O O Si O O Si O O O O O Si Si O Si O O O O O Si O O Si O Si O Si Si Si O O Si O O O O Hf Hf O Hf Hf O O Hf O O O Hf O O O O O O O Hf O Hf O O O O O Hf Hf O O O Hf Hf Hf O Hf O Hf O O O Hf O Hf O O O O O Hf O O O O O Hf O O Hf O Hf O O O Hf O O Hf Hf O O O Mo Mo Mo Mo O O O Pb O O O O O Pb O Mo O Mo O O O O O O O O", "tags": "1100110000001101000110000111010110110110110000010000101110000101010101111222211212222121212221212122212221121111211212122121111222121111111122121111111111111111111111111111", "positions_angstrom": [[9.705, 5.438, 12.668], [3.682, 5.816, 11.137], [2.245, 6.961, 6.228], [9.739, 0.756, 5.441], [0.458, 1.305, 11.221], [6.88, 10.128, 10.512], [4.377, 3.445, 7.009], [8.325, 4.834, 6.79], [2.793, 5.748, 7.156], [3.972, 4.904, 6.377], [1.731, 2.239, 9.08], [9.006, 8.667, 5.769], [5.696, 0.68, 14.023], [4.426, 0.53, 10.521], [6.05, 4.673, 9.017], [7.711, 0.275, 11.741], [5.438, 9.182, 6.846], [8.047, 7.608, 6.566], [8.058, 1.578, 7.212], [2.812, 2.386, 11.493], [4.421, 8.161, 10.556], [2.16, 9.079, 7.979], [0.265, 2.458, 7.018], [9.608, 6.411, 8.801], [4.755, 3.789, 8.57], [7.018, 3.706, 9.86], [2.851, 7.635, 12.994], [0.212, 10.236, 11.464], [3.973, 8.956, 6.17], [7.478, 4.479, 12.176], [6.451, 1.424, 7.09], [7.863, 1.886, 11.612], [8.116, 3.686, 19.96], [10.213, 9.863, 7.648], [8.359, 5.829, 11.767], [0.616, 3.832, 10.927], [1.187, 9.284, 5.571], [5.699, 6.086, 9.635], [4.233, 1.662, 11.667], [9.506, 5.06, 7.902], [9.124, 5.953, 10.297], [0.571, 5.147, 11.858], [5.422, 9.258, 8.489], [1.712, 4.614, 7.628], [3.032, 2.526, 6.896], [6.487, 8.022, 6.439], [5.645, 2.652, 6.378], [4.218, 6.746, 9.856], [9.346, 2.083, 6.352], [3.34, 6.514, 8.469], [2.411, 8.58, 6.443], [6.914, 4.845, 7.636], [3.023, 4.929, 17.967], [8.411, 7.38, 8.175], [0.545, 9.452, 10.108], [9.149, 10.085, 11.87], [1.429, 2.448, 10.656], [0.404, 7.352, 8.572], [8.251, 6.157, 5.853], [1.647, 2.975, 7.65], [6.047, 0.08, 6.286], [2.512, 6.337, 12.113], [5.942, 1.275, 8.623], [6.933, 3.194, 11.37], [10.173, 9.781, 6.027], [5.606, 10.476, 9.542], [8.738, 3.546, 5.868], [6.827, 10.449, 13.086], [0.667, 8.96, 8.592], [5.4, 2.791, 11.692], [1.155, 9.702, 12.655], [7.894, 4.058, 16.011], [5.186, 7.657, 16.696], [2.975, 3.971, 23.889], [9.972, 3.965, 23.895], [1.223, -0.17, 23.597], [1.228, 6.555, 24.99], [8.208, 7.587, 21.309], [1.214, 0.763, 19.806], [8.226, 5.08, 23.61], [8.175, 2.164, 21.239], [8.226, -0.169, 23.604], [6.478, 5.411, 25.421], [1.208, 2.552, 23.406], [4.724, 1.302, 24.99], [6.055, 9.966, 17.882], [2.973, 0.162, 25.407], [8.243, 8.829, 19.723], [6.472, 2.599, 25.374], [2.932, 8.924, 21.744], [2.983, 7.855, 25.353], [4.742, 7.804, 23.401], [1.219, 1.303, 24.989], [1.221, 8.743, 19.808], [4.733, 6.557, 24.989], [2.997, 6.466, 21.555], [9.979, 7.852, 25.367], [4.359, 0.915, 13.122], [2.979, 5.415, 25.413], [2.967, 2.602, 25.356], [6.478, 9.217, 23.885], [1.195, 7.468, 21.329], [9.975, 0.157, 25.415], [4.728, -0.169, 23.595], [6.483, 7.853, 25.365], [6.428, 4.964, 20.244], [9.999, -0.336, 20.036], [6.478, 3.966, 23.898], [3.01, 1.075, 21.574], [6.63, 10.066, 19.873], [3.002, 3.719, 21.769], [3.034, 5.026, 20.114], [6.47, 0.156, 25.412], [10.137, 4.527, 18.486], [10.167, 3.734, 21.442], [8.222, 1.303, 24.997], [3.36, 9.409, 17.909], [9.974, 9.216, 23.888], [3.14, 9.053, 15.28], [9.981, 5.409, 25.419], [4.732, 2.552, 23.408], [0.721, 7.668, 14.803], [4.73, 5.079, 23.605], [2.906, 10.06, 19.992], [9.869, 6.412, 21.522], [9.97, 1.194, 21.506], [2.238, 1.255, 17.304], [9.966, 2.6, 25.372], [8.22, 2.55, 23.412], [2.976, 9.221, 23.881], [4.789, 6.176, 19.811], [1.225, 5.078, 23.604], [4.738, 7.599, 21.325], [6.509, 6.405, 21.626], [1.334, 2.21, 21.226], [4.76, 3.67, 19.727], [6.362, 3.662, 21.782], [6.586, 8.957, 21.728], [4.632, 2.265, 21.258], [4.779, 9.1, 20.017], [1.222, 7.802, 23.404], [8.231, 6.557, 24.996], [3.529, 2.674, 18.124], [8.232, 7.801, 23.406], [9.945, 8.945, 21.734], [10.152, 2.071, 16.432], [2.438, 4.939, 16.214], [9.742, 4.992, 20.046], [1.812, 8.771, 14.182], [4.763, 9.276, 16.828], [6.343, 2.109, 14.482], [7.545, 7.12, 12.124], [0.679, 4.995, 15.926], [9.811, 3.683, 14.807], [5.392, 10.283, 15.294], [8.194, 6.081, 19.713], [5.498, 4.842, 14.892], [1.83, 5.071, 12.943], [10.277, -0.348, 17.86], [5.558, 7.986, 12.524], [8.289, 0.844, 19.683], [6.247, 3.551, 15.666], [3.048, 3.303, 15.899], [11.149, 0.672, 16.724], [4.19, 1.212, 19.342], [2.119, 3.157, 19.526], [1.165, 6.513, 11.17], [3.199, 6.147, 15.315], [1.106, 5.774, 20.046], [5.41, 3.08, 17.171], [6.335, 1.143, 21.212], [0.856, 10.351, 15.164]]}, "run_times": ["melt and quench of 2 cells with the learned potential PET-MAD, 64 runs (172 atoms): 2,298 to 9,386 s each on 4 vCPUs (AMD EPYC, Intel Xeon).", "r²SCAN relaxation, 128 runs (172 atoms): 112 to 1,208 s each on 16 vCPUs (AMD EPYC, Intel Xeon).", "HSE06 single point, 4 runs (172 atoms): 526 to 946 s each on 16 vCPUs (AMD EPYC, Intel Xeon)."]}